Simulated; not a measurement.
{"formula": "Ag8GaAl2", "space_group": "C2/m", "property": "relaxed structure and formation energy", "method": {"name": "r²SCAN", "program": "dft", "known_error": "On alloys and other crystals with few anions or none in our tests, it missed measured formation enthalpies by 0.05 eV per atom and volumes by 1.5% on average. Its competing phases and elements may have used any of our builds. Put on one zero, their energies agreed within 0.13 meV per atom in nine of ten, but about one magnetic run in fifty ended in another state."}, "notes": ["A learned potential took the relaxation's first steps, and DFT finished it. No distortion of lower symmetry was looked for, except any that an order of spins or orbitals brings, so the crystal may be unstable against one.", "The hull is built from a list of measured and predicted phases of these elements, in the same method. Most of those were relaxed by a learned potential and then loosely by DFT, which in a few left the potential's cell as it was.", "In our tests the cohesive energies of 22 transition metals missed by 0.4 eV per atom on average, and a compound carries its elements' errors in proportion.", "The states at the Fermi level are averaged over about 0.1 eV.", "A label such as Ag1 counts that element's sites, in the structure's order.", "The formation energy is relative to fcc Ag, α-Ga and fcc Al.", "Our list of phases has no other structure of this formula, so none was compared."], "structure": {"cell": {"a": 14.437, "b": 4.135, "c": 6.398, "beta": 105.91}, "sites": [["Ag", "4i", 0.0965, 0, 0.4564], ["Ag", "4i", 0.1796, 0, 0.92], ["Ag", "4i", 0.3556, 0, 0.7978], ["Ag", "4i", 0.4546, 0, 0.2671], ["Ga", "2a", 0, 0, 0], ["Al", "4i", 0.2776, 0, 0.3573]], "relaxed_in": "r²SCAN", "before_relaxation": {"source": "a calculated one from the Alexandria database", "space_group": "C2/m", "cell": {"a": 14.674, "b": 4.143, "c": 6.471, "beta": 105.2}, "sites": [["Ag", "4i", 0.0975, 0, 0.4587], ["Ag", "4i", 0.1796, 0, 0.921], ["Ag", "4i", 0.3543, 0, 0.7945], ["Ag", "4i", 0.4549, 0, 0.2674], ["Ga", "2a", 0, 0, 0], ["Al", "4i", 0.2776, 0, 0.3546]]}}, "values": {"formation_energy_eV_per_atom": -0.019, "energy_above_hull_meV_per_atom": 38, "cohesive_energy_eV_per_atom": 3.02, "band_gap_eV": 0.0, "states_at_fermi_level_per_eV_per_atom": 0.27, "unenhanced_sommerfeld_coefficient_mJ_per_K2_per_mol_of_atoms": 0.64, "density_g_per_cm3": 8.92, "volume_Å3_per_atom": 16.7, "magnetic_order": "none", "dimensions_of_bonding": 3, "is_polar": false, "nearest_neighbours_Å": {"Ag–Al": 2.73, "Ag–Ga": 2.78}, "neighbours": {"Ag1": "3 Al (2 at 2.80 and 1 at 2.85 Å), 8 Ag at 2.83 to 2.99 Å and 1 Ga at 2.87 Å [cuboctahedron]", "Ag2": "3 Al (1 at 2.77 and 2 at 2.90 Å), 1 Ga at 2.78 Å and 8 Ag (3 at 2.86 and 5 at 2.88 Å) [cuboctahedron]", "Ag3": "3 Al (1 at 2.73 and 2 at 2.81 Å), 7 Ag at 2.83 to 2.95 Å and 2 Ga at 2.97 Å [cuboctahedron]", "Ag4": "1 Al at 2.77 Å, 9 Ag at 2.86 to 2.95 Å and 2 Ga at 2.87 Å [cuboctahedron]", "Ga": "12 Ag (2 at 2.78, 6 at 2.87 and 4 at 2.97 Å) [cuboctahedron]", "Al": "10 Ag at 2.73 to 2.90 Å and 2 Al at 3.01 Å [cuboctahedron]"}, "lowest_mixture_of_other_formulas": [{"formula": "Ag4Al", "space_group": "P2_13", "share_of_atoms": 0.909, "formation_energy_eV_per_atom": -0.062, "structure_is_by_analogy": true}, {"formula": "Ga", "share_of_atoms": 0.091}], "energy_above_that_mixture_meV_per_atom": 38}, "notes_on_the_results": {"notes": ["The relaxed crystal is itself among the listed phases, one from Alexandria.", "No lower state came from starting with parallel spins."]}, "run_times": {"relaxation_and_ground_state": ["The learned potential PET-MAD, first guess at the structure, which DFT may not use (11 atoms): 16 s on 4 vCPUs (AMD EPYC).", "r²SCAN single point, 2 runs (11 atoms): 15 s (200 k-points, light settings) and 21 s (72 k-points, spin-polarised) on 4 vCPUs (AMD EPYC).", "r²SCAN single point, 3 runs (11 atoms): from 8 s (200 k-points, spin-polarised, light settings) to 12 s (512 k-points) on 16 vCPUs (AMD EPYC), summing to 30 s.", "r²SCAN relaxation, 2 runs (11 atoms): 16 s (225 k-points, 5 steps) and 40 s (512 k-points, 9 steps) on 16 vCPUs (AMD EPYC).", "r²SCAN single point with band energies (11 atoms, 240 k-points, bands at 348 k-points): 17 s on 16 vCPUs (AMD EPYC).", "Together these used 31 vCPU-minutes."]}}